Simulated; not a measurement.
{"formula": "CaMg3O4", "space_group": "Cmmm", "property": "shifts of the vibrations at Γ with pressure", "method": {"name": "harmonic modes at Γ, from force constants by perturbation theory in r²SCAN, in cells with 2% less and more volume, with the shape and atoms relaxed", "program": "The DFT code, with our own scripts for the modes and their slopes", "known_error": "In our tests on 14 insulators without moments, half of 62 measured slopes, all under 10 cm⁻¹ per GPa, were met within 0.4, and nine in ten within 1.1."}, "notes": ["A Grüneisen parameter is −d ln ν/d ln V, and a slope is that times the frequency over the bulk modulus, both at zero pressure and 0 K.", "Polar modes are taken at their transverse frequencies.", "In our tests, two codes' Grüneisen parameters differed by up to 0.15 for lines above 170 cm⁻¹, and mostly by up to 0.4 for those from 90 to 150, and none under 90 was compared.", "The remaining notes are on the crystal's structure and ground state.", "The gap in r²SCAN is typically 20 to 30% too narrow, by our tests."], "values": {"highest_mode_slope_cm-1_per_GPa": 4.6, "highest_mode_gruneisen_parameter": 1.16, "least_gruneisen_parameter_of_modes_from_50_cm-1": 0.94, "modes": [{"frequency_cm-1": 208, "symmetry": "B3u", "allowed_in": "infrared", "gruneisen_parameter": 2.04, "slope_cm-1_per_GPa": 2.9, "kinetic_energy_and_motion": "Mg 66%, Ca 31%"}, {"frequency_cm-1": 216, "symmetry": "Au", "allowed_in": "neither Raman nor infrared", "gruneisen_parameter": 2.47, "slope_cm-1_per_GPa": 3.6, "kinetic_energy_and_motion": "Mg 100%"}, {"frequency_cm-1": 238, "symmetry": "B2u", "allowed_in": "infrared", "gruneisen_parameter": 2.11, "slope_cm-1_per_GPa": 3.4, "kinetic_energy_and_motion": "Mg 64%, Ca 34%"}, {"frequency_cm-1": 242, "symmetry": "B1g", "allowed_in": "Raman", "gruneisen_parameter": 2.63, "slope_cm-1_per_GPa": 4.3, "kinetic_energy_and_motion": "O 100%; stretches Mg–O"}, {"frequency_cm-1": 243, "symmetry": "B1u", "allowed_in": "infrared", "gruneisen_parameter": 1.3, "slope_cm-1_per_GPa": 2.1, "kinetic_energy_and_motion": "Ca 66%, Mg 23%"}, {"frequency_cm-1": 266, "symmetry": "B1u", "allowed_in": "infrared", "gruneisen_parameter": 2.28, "slope_cm-1_per_GPa": 4.1, "kinetic_energy_and_motion": "Mg 91%"}, {"frequency_cm-1": 266, "symmetry": "B3g", "allowed_in": "Raman", "gruneisen_parameter": 2.44, "slope_cm-1_per_GPa": 4.4, "kinetic_energy_and_motion": "O 100%; stretches Mg–O"}, {"frequency_cm-1": 281, "symmetry": "B3u", "allowed_in": "infrared", "gruneisen_parameter": 2.56, "slope_cm-1_per_GPa": 4.8, "kinetic_energy_and_motion": "Mg 81%, O 19%; stretches Mg–O"}, {"frequency_cm-1": 288, "symmetry": "B2u", "allowed_in": "infrared", "gruneisen_parameter": 3.34, "slope_cm-1_per_GPa": 6.5, "kinetic_energy_and_motion": "O 51%, Mg 49%; stretches Mg–O"}, {"frequency_cm-1": 293, "symmetry": "B3u", "allowed_in": "infrared", "gruneisen_parameter": 1.59, "slope_cm-1_per_GPa": 3.1, "kinetic_energy_and_motion": "O 61%, Mg 30%"}, {"frequency_cm-1": 303, "symmetry": "B1u", "allowed_in": "infrared", "gruneisen_parameter": 2.29, "slope_cm-1_per_GPa": 4.7, "kinetic_energy_and_motion": "O 64%, Mg 36%; stretches Mg–O"}, {"frequency_cm-1": 405, "symmetry": "B2u", "allowed_in": "infrared", "gruneisen_parameter": 1.35, "slope_cm-1_per_GPa": 3.7, "kinetic_energy_and_motion": "Mg 57%, Ca 27%, O 16%"}, {"frequency_cm-1": 410, "symmetry": "B2g", "allowed_in": "Raman", "gruneisen_parameter": 1.73, "slope_cm-1_per_GPa": 4.8, "kinetic_energy_and_motion": "O 100%"}, {"frequency_cm-1": 429, "symmetry": "Ag", "allowed_in": "Raman", "gruneisen_parameter": 1.73, "slope_cm-1_per_GPa": 5.0, "kinetic_energy_and_motion": "O 100%"}, {"frequency_cm-1": 442, "symmetry": "B1u", "allowed_in": "infrared", "gruneisen_parameter": 1.92, "slope_cm-1_per_GPa": 5.7, "kinetic_energy_and_motion": "O 81%"}, {"frequency_cm-1": 443, "symmetry": "B3u", "allowed_in": "infrared", "gruneisen_parameter": 1.93, "slope_cm-1_per_GPa": 5.7, "kinetic_energy_and_motion": "O 76%, Mg 18%"}, {"frequency_cm-1": 485, "symmetry": "B2u", "allowed_in": "infrared", "gruneisen_parameter": 1.01, "slope_cm-1_per_GPa": 3.3, "kinetic_energy_and_motion": "Mg 76%"}, {"frequency_cm-1": 499, "symmetry": "B1g", "allowed_in": "Raman", "gruneisen_parameter": 1.08, "slope_cm-1_per_GPa": 3.6, "kinetic_energy_and_motion": "O 100%; stretches Mg–O"}, {"frequency_cm-1": 500, "symmetry": "B3u", "allowed_in": "infrared", "gruneisen_parameter": 0.94, "slope_cm-1_per_GPa": 3.2, "kinetic_energy_and_motion": "Mg 65%, Ca 31%"}, {"frequency_cm-1": 538, "symmetry": "B2u", "allowed_in": "infrared", "gruneisen_parameter": 1.11, "slope_cm-1_per_GPa": 4.0, "kinetic_energy_and_motion": "O 81%"}, {"frequency_cm-1": 592, "symmetry": "Ag", "allowed_in": "Raman", "gruneisen_parameter": 1.16, "slope_cm-1_per_GPa": 4.6, "kinetic_energy_and_motion": "O 100%"}], "bulk_modulus_GPa": 149, "percent_change_of_axes_for_1_percent_of_volume": {"a": 0.33, "b": 0.33, "c": 0.34}}, "structure": {"cell": {"a": 6.194, "b": 8.747, "c": 3.089}, "sites": [["Ca", "2a", 0, 0, 0], ["Mg", "2b", 0.5, 0, 0], ["Mg", "4f", 0.25, 0.25, 0.5], ["O", "4h", 0.268, 0, 0.5], ["O", "4i", 0, 0.2588, 0]], "relaxed_in": "r²SCAN", "starting_structure": "a calculated one from the Alexandria database"}, "ground_state": {"method": "r²SCAN", "program": "dft", "energy_above_hull_meV_per_atom": 97, "magnetic_order": "none"}, "notes_on_the_results": {"notes": ["A separate calculation of its harmonic spectrum, by frozen waves, found no imaginary mode at its own wavevectors."]}, "run_times": {"this_property": ["r²SCAN relaxation in a fixed cell, 6 runs (8 atoms, 432 k-points): from 5 s to 9 s (both of those: 3 steps) on 16 vCPUs (AMD EPYC), summing to 38 s.", "r²SCAN DFPT Γ-point phonons with their ground state, 3 runs (8 atoms, 120 k-points): 11 to 14 s each on 16 vCPUs (Intel Xeon), summing to 37 s.", "Together these used 20 vCPU-minutes."]}}